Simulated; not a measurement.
{"formula": "CaCo3Rh3As4", "space_group": "P-6m2", "property": "altermagnetism and spin splitting", "method": {"name": "r²SCAN", "program": "dft", "known_error": "Its classing of a given order agreed with a second analysis for all 137 antiferromagnets in our tests, so it is as sure as the calculated order and structure."}, "notes": ["The remaining notes are on the crystal's structure and ground state.", "r²SCAN puts the magnetic metals Cr, Fe and Co too low in energy beside many of their compounds, so one that has been made can seem unstable, most of all where that element is among its competing phases.", "r²SCAN can give a metal moments that are too large, or that the real one lacks, and can choose the wrong order."], "caution": "The crystal's structure or ground state is in some doubt; see the notes after the results.", "structure": {"cell": {"a": 7.167, "c": 3.648}, "sites": [["Ca", "1a", 0, 0, 0], ["Co", "3j", 0.5396, 0.4604, 0], ["Rh", "3k", 0.2009, 0.7991, 0.5], ["As", "1c", "1/3", "2/3", 0], ["As", "3k", 0.8088, 0.1912, 0.5]], "relaxed_in": "r²SCAN", "starting_structure": "a calculated one from the Open Quantum Materials Database"}, "values": {"is_altermagnet": false, "largest_spin_moment_within_a_sphere_μB": 1.48}, "ground_state": {"method": "r²SCAN", "program": "dft", "energy_above_hull_meV_per_atom": 83, "magnetic_order": "antiferromagnetic"}, "notes_on_the_results": {"notes": ["In the calculated order, spins are opposed in 2/3 of the Co–Co pairs at 2.73 Å and in all at 3.65 Å. The real crystal's pattern can be another.", "It isn't an altermagnet, since a translation takes one spin's atoms to the other's, which makes the two spins' bands the same at every k-point. None of the orders that were searched is one.", "The remaining notes are on the crystal's structure and ground state.", "In its magnetic order, a distortion strains the crystal by up to 0.2% and shifts atoms by up to 0.03 Å, which is averaged out in the structure that is given."]}}